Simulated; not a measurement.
{"formula": "NiSe2", "space_group": "P-3m1", "property": "optical response and colour of a metal", "method": {"name": "r²SCAN+rVV10", "program": "dft", "known_error": "In our tests on 21 metals, its reflectance near 633 nm missed the measured one by 4 percentage points in the median, but by 19 to 28 in copper, TiN and AuAl₂, and in an earlier test by 38 in VN."}, "notes": ["The spectrum is that of independent particles, without local fields or spin–orbit coupling. The free electrons' damping isn't calculated, but taken as 0.1 eV. The transitions between bands are smeared by 0.1 eV, and their lifetimes, which would smooth peaks and dips, are left out.", "A reflectance is a flat surface's at normal incidence, and the colour is that of its mirror reflection in daylight. They and ε are means over polarisations. The film is free-standing and has that mean ε, and the sunlight is AM1.5G. The sphere is far smaller than the wavelength, and a value for a range is a mean over photon energy.", "Local fields would change ε most for light polarised perpendicular to its layers.", "The lowest plasmon is taken as the first energy at which ε₁ rises through zero with an ε₂ under 2, or under 5 if that zero is sharp. The strongest peak of energy loss can lie far higher."], "caution": "The crystal's structure or ground state is in some doubt; see the notes after the results.", "values": {"unscreened_plasma_energy_of_free_electrons_eV": 4.44, "least_unscreened_plasma_energy_over_polarisations_eV": 4.33, "polarisation_of_plasmon_and_onset": "none, as they are those of the mean ε", "lowest_plasmon_eV": 6.08, "interband_onset_eV": null, "reflectance_percent": {"450 nm": 62, "550 nm": 65, "633 nm": 62, "650 nm": 62}, "permittivity_at_633_nm": {"ε1": -6.0, "ε2": 24}, "interband_ε2": {"0.5 eV": 37, "0.75 eV": 40, "1 eV": 32, "1.25 eV": 34, "1.5 eV": 29, "2 eV": 23, "3 eV": 7.7, "5 eV": 4.7}, "plasmonic_quality_−ε1/ε2_at_633_nm": 0.25, "colour_CIELAB": {"L*": 84, "a*": -4, "b*": 2, "C*": 4}, "sunlight_absorbed_by_an_opaque_piece_percent": 37, "daylight_through_a_10_nm_film_percent": 20, "width_of_hyperbolic_range_eV": 0.0, "absorption_of_a_small_sphere_in_water_um2_per_um3": {"400 to 700 nm": 19, "700 to 1350 nm": 4.6}, "mean_interband_ε2_from_800_to_2500_nm": 34}, "structure": {"cell": {"a": 3.545, "c": 4.974}, "sites": [["Ni", "1a", 0, 0, 0], ["Se", "2d", "1/3", "2/3", 0.2453]], "relaxed_in": "r²SCAN+rVV10", "starting_structure": "a calculated one from the Open Quantum Materials Database"}, "ground_state": {"method": "r²SCAN+rVV10", "program": "dft", "energy_above_hull_meV_per_atom": 5, "magnetic_order": "none"}, "notes_on_the_results": {"notes": ["The free electrons' plasma energy is 4.44 eV (4.5 across c and 4.3 along c). The mean ε₁ first rises through zero at 1.08 eV, but with an ε₂ of 32 that is too damped to count as a plasmon. The lowest zero that is sharp, or has little loss, is the plasmon at 6.08 eV. By axis, the lowest plasmons are: none under 8 eV (a zero at 1.06 eV is too damped) across c and 6.47 eV (a zero at 1.11 eV is too damped) along c.", "Up to 8 eV, the mean ε₂ of the transitions between bands has local peaks of 40 at 0.7 eV and 9.4 at 3.7 eV. It is already over 1 at 0.3 eV, the lowest energy that is looked at, so no onset is given. A clear window, in which it stays under 1 just above the plasmon, is looked for only where the plasmon lies under 5 eV.", "At 633 nm, by axis, ε is −9.4 + 24i across c and 0.86 + 25i along c. Depending on the polarisation, it reflects 65% across c and 57% along c, a contrast of 8 points.", "Between 0.5 and 5 eV, a small sphere of it in water absorbs with its most prominent peak at 4.19 eV, where its cross-section for each volume is 90 μm² per μm³ and ε is −2.3 + 4.0i for the polarisation that absorbs most. The sphere's plasmon needs ε₁ near −3.5 and a small ε₂.", "From 5.36 eV to 6.47 eV, ε₁ is negative for one polarisation and positive for another, and that is the widest of several such stretches. But to count as hyperbolic it has to be larger in size than ε₂ in both, and no such range is 0.05 eV wide. Within that stretch it comes nearest at 6.16 eV, where ε is 1.4 + 1.8i across c and −1.3 + 1.7i along c.", "The remaining notes are on the crystal's structure and ground state.", "The crystal lies 5 meV per atom above another structure of this formula, a measured one (COD 1537617) in space group Pa-3."]}, "run_times": {"this_property": ["r²SCAN+rVV10 single point with independent-particle optics (3 atoms, 1,152 k-points, 49 bands, k·p interpolation between the k-points): 44 s on 4 vCPUs (AMD EPYC)."]}}